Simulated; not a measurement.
{"formula": "Eu3OsO7", "space_group": "Cmcm", "property": "plasma frequency and Fermi velocity", "method": {"name": "r²SCAN", "program": "The DFT code and BoltzTraP2 26.3.1", "known_error": "In our tests on 28 metals, its plasma frequencies missed the measured ones by 13% in the median and were mostly too high, most of all in the magnets Fe and FeSn, at 1.7 and 2.6 times the measured."}, "notes": ["BoltzTraP2 interpolated the bands from 533 irreducible k-points. The sums over the Fermi surface are at 300 K, without spin–orbit coupling. The plasma frequency is Drude's, unscreened. All electrons are taken to have one mean free path λ, which isn't calculated. Correlations that make electrons heavier are left out.", "r²SCAN puts europium's filled 4f states too high, so the real crystal may be a semiconductor, with no Fermi surface.", "These are the figures of the magnetic order that is given, and can change much with that order.", "The remaining notes are on the crystal's structure and ground state.", "r²SCAN can make the volume of a compound of divalent Eu 5% too small. It also binds trivalent Eu too weakly, by about 0.6 eV for each Eu atom beyond its usual error, in our test against measurement.", "The magnetic orders were compared without spin–orbit coupling, which is strong on Os, and can change which is lowest.", "r²SCAN can give a metal moments that are too large, or that the real one lacks, and can choose the wrong order."], "caution": "The crystal's structure or ground state is in some doubt; see the notes after the results.", "structure": {"cell": {"a": 10.776, "b": 7.33, "c": 7.495}, "sites": [["Eu", "4a", 0, 0, 0], ["Eu", "8g", 0.2288, 0.2971, 0.25], ["Os", "4b", 0, 0.5, 0], ["O", "4c", 0, 0.4285, 0.25], ["O", "8g", 0.1318, 0.0263, 0.25], ["O", "16h", 0.1252, 0.3122, 0.5359]], "relaxed_in": "r²SCAN", "starting_structure": "a calculated one from the Materials Project"}, "values": {"plasma_frequency_eV": 0.57, "rms_fermi_velocity_1e5_m_per_s": 0.48, "resistivity_times_mean_free_path_1e-16_ohm_m2": 95.5, "lowest_plasma_frequency_eV": 0.22, "highest_plasma_frequency_eV": 0.88, "resistivity_times_mean_free_path_along_best_axis_1e-16_ohm_m2": 46.5, "resistivity_times_mean_free_path_along_worst_axis_1e-16_ohm_m2": 306, "spin_polarisation_of_current_percent": 92}, "ground_state": {"method": "r²SCAN", "program": "dft", "energy_above_hull_meV_per_atom": 0, "magnetic_order": "ferrimagnetic", "kind_of_order_is_decided_in_this_method": false}, "notes_on_the_results": {"notes": ["The plasma frequency is 0.88 eV along b, 0.41 along a and 0.22 along c, with a root mean square of 0.57.", "The resistivity times λ is 46.5 × 10⁻¹⁶ Ω m² along b, 150 along a and 306 along c, with a harmonic mean of 95.5.", "The mean plasma frequency is 0.56 eV for the majority spin and 0.12 eV for the minority spin, which add in squares. In these sums the two spins have 0.71 and 0.03 states per eV and atom, with root-mean-square velocities of 0.48 and 0.53 × 10⁵ m/s. With one relaxation time, the current's spin polarisation is 92%, in favour of the majority spin.", "The remaining notes are on the crystal's structure and ground state.", "Its Eu has a moment of about 6 μB, which marks it as trivalent, or nearly so. The real trivalent ion has no moment in its ground state, since its orbital moment, which is left out here, cancels its spin. r²SCAN also puts its one empty majority-spin 4f level at or just above the Fermi level, which closes any real gap or makes it far too narrow.", "The magnetic order is undecided, since the lowest states are too close to rank with confidence.", "In its magnetic order, a distortion shifts atoms by up to 0.02 Å, which is averaged out in the structure that is given.", "r²SCAN puts europium's filled 4f states too high, which often closes a gap, and then makes its magnetic order unreliable. In that functional the crystal's electrons nearly fill whole bands, so the real one may well be a semiconductor."]}, "run_times": {"this_property": ["r²SCAN single point with band energies, 8 runs (22 atoms, 300 k-points, spin-polarised): from 74 s (bands at 77 k-points) to 2.3 min (bands at 266 k-points) on 16 vCPUs (AMD EPYC), summing to 14 min.", "BoltzTraP2, band interpolation and Boltzmann transport, 3 runs (22 atoms, 14 bands): from 5 s (77 irreducible k-points) to 6 s (533 irreducible k-points) on 4 vCPUs (AMD EPYC), summing to 16 s.", "Together these used 3.8 vCPU-hours."]}}